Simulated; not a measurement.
{"film": "amorphous In–Ga oxide (In:Ga = 1:1)", "defect": "one added H", "method": "Plane-wave PAW DFT in VASP 6.6.1, with the potentials In_d, Ga_d_GW, Zn, O and H, at 450 eV, in a periodic amorphous cell of about 72 metal atoms, made self-consistent at the one k-point (¼, ¼, ¼). Each run begins with a rough one in PBEsol, which in a charged cell gives a BRMIX warning, as it starts from neutral atoms. Every run is a single point at a structure that r²SCAN relaxed in our DFT code, in a cell that a learned potential had quenched. A defect's structure is a minimum from a search about one site. It needn't be the lowest there, nor its charge the stable one. The cell has one defect for about 100 O, and a uniform background cancels any charge. Its O are matched to the perfect film's by the least movement, which also names any vacant site, and a distance from the defect is from the nearest of that site and its H. r²SCAN and LAK are meta-GGAs, and HSE06 is a screened hybrid. A shift is a core electron's binding energy, as XPS sees it, less its element's mean in the perfect cell. An initial-state shift has no hole, and is that of the depth of r²SCAN's 1s level, for the metals too. A shift with the hole comes from the cost in total energy of taking an electron from one atom's O 1s, In 3d, Ga 2p or Zn 2p shell and out of the cell, while the valence electrons relax, without spin, and the atoms and the other core electrons are held. That cost less the 1s level's depth is set against its mean over eight O, or two atoms of that metal, drawn at random from the perfect cell, and the difference is added to the initial-state shift. A defect's cell is aligned with the perfect one on the levels of the half of the atoms that lie furthest from the defect. The atoms described are any hydroxyl's O, the nearest metal to any H on metal and, where electrons are trapped, the nearby metal or pair of metals whose spheres gain most s electrons in r²SCAN. Beside an H, those must also match the metals that hold the electrons in our DFT code. If that leaves no O or no metal, the most changed one is added, which is that within 4 Å whose 1s level the defect moves most, up or down. In, Ga and Zn count as bonded to O within 2.65, 2.35 and 2.5 Å, and to H within 2.45, 2.2 and 2.25, and H to O within 1.3.", "film's_making": "The film is modelled by 8 cubic, periodic and stoichiometric cells of 180 atoms, with no surface and no hydrogen of their own. A learned potential cooled each from a melt, at 10 K/ps from 1,900 to 700 K, at no pressure. r²SCAN relaxed the cells to zero pressure, though a cube keeps a shear stress of about 1 GPa, and aged them: it put a vacancy (neutral, and +2) or a proton at each O, or a hydride beside each metal atom, relaxed, undid that and relaxed again, and kept any form that was over 0.04 eV lower with no O–O or metal–metal bond. A wider search can still find lower ones. A sputtered or ALD film isn't made so, and its structure may differ.", "known_errors": "An initial-state shift can have the wrong sign beside a defect: in our first 450 or so defects, r²SCAN's hole added 0.4 to 1.0 eV at a hydroxyl, and took 0.3 to 1.0 eV from a metal with trapped electrons, 0.2 ± 0.1 from a hydride's metal and 0.1 ± 0.2 from an O beside a vacancy. Beside a charged defect that was alone, with no free carriers, the shifts would be roughly 0.2 eV higher for each positive charge and lower for each negative one, which can be 100% of them, and that isn't added. The few drawn atoms leave the zero of the shifts with a hole unsure by about 0.04 eV, or 8% of a shift of 0.5 eV. In five defects' cells, a cutoff of 600 eV or four k-points moved r²SCAN's shifts by at most 0.01 eV, or 2% of their mean size. Between gases, such shifts were within about 5% of those of PySCF with all electrons, though each metal had only two or three gases. No larger cell was tried, and no second code has repeated a film.", "lab_check": "Against hydroxyls' measured O 1s shifts in eight crystalline hydroxides and oxyhydroxides, r²SCAN's were 14% (0.16 eV) off on average, mostly too small, which passes our bar of 25%. LAK's and HSE06's were 12% off. In amorphous InGaZnO₄, ZnGa₂O₄ and ZnAl₂O₄, seven separations of O 1s from a metal's line, less the same in that metal's own oxide, were 92% (0.23 eV) off in r²SCAN, which misses that bar, though the sources themselves scatter by 0.1 to 0.3 eV. The shifts of metal–metal bonds in GaSe and InSe had the right sign and were 33% too small, but are too few for a test. No shift at a vacancy or a hydride was checked.", "series": "XPS shifts: added H atoms in amorphous In–Ga oxide (In:Ga = 1:1)", "cell": {"name": "cell 7, site 116", "atoms_with_no_defect": "In36 Ga36 O108", "side_Å": 13.26, "film's_density_g/cm³": 6.02}, "charge": "+1", "hydrogen_is": "a hydroxyl", "atoms_within_4_Å_of_the_defect_or_described_below,_by_their_numbers_in_this_cell,_xyz_in_Å": "H 180: 0.00 0.00 0.00; O 168: -0.66 -0.69 0.22; O 107: 1.47 0.93 0.42; Ga 41: 0.21 -1.62 1.69; Ga 47: 1.76 0.83 -1.37; O 161: 1.95 -1.72 0.85; O 90: -1.60 1.83 1.28; O 148: 1.27 -0.67 -2.39; In 4: -0.95 -2.42 -1.04; In 33: 0.52 2.48 1.42; Ga 68: -2.44 0.25 1.74; O 116: -1.55 -1.12 2.65; O 142: -0.44 -3.21 0.94; O 94: 1.16 2.24 -2.36; O 149: -1.24 -1.58 -2.93; In 12: 3.43 -0.15 0.96; O 106: -3.53 -0.58 0.52; O 95: 0.51 1.60 3.32; O 127: 3.54 0.23 -1.16; Ga 59: -2.10 3.12 0.03; O 152: 0.88 -1.24 3.46; O 77: -0.35 3.85 -0.07; In 30: 2.22 -3.22 -0.53; O 104: -1.25 1.26 -3.53; O 153: -2.97 2.29 -1.36", "about_this_form": ["The film doesn't go back once this defect is undone, so its changes include a lasting rearrangement."], "atoms": [{"line": "O 1s of atom 168", "is": "a hydroxyl's O", "neighbours_(and_how_many_O_each_metal_has)": "Ga at 1.95 Å (5 O), In at 2.16 Å (5 O); H at 0.975 Å", "from_the_defect_Å": 0.98, "in_the_perfect_film": "Ga at 1.91 Å (4 O), Ga at 1.97 Å (5 O), In at 2.11 Å (5 O)", "moved_from_there_Å": 0.42, "initial-state_shift_in_r²SCAN_eV": 0.54, "of_which_the_change_from_the_perfect_film_eV": 0.87, "shift_with_the_hole_eV": {"r²SCAN": 1.18, "LAK": 1.31, "HSE06": 1.19}}, {"line": "In 3d of atom 12", "is": "the most changed metal within 4 Å", "neighbours": "O at 2.15, 2.15, 2.16, 2.26, 2.30 and 2.37 Å; nearest metal Ga at 3.04 Å", "from_the_defect_Å": 3.56, "in_the_perfect_film": "O at 2.07, 2.16, 2.17, 2.19, 2.31 and 2.38 Å; nearest metal Ga at 3.27 Å", "moved_from_there_Å": 0.06, "initial-state_shift_in_r²SCAN_eV": 0.56, "of_which_the_change_from_the_perfect_film_eV": 0.59, "shift_with_the_hole_eV": {"r²SCAN": 0.46, "LAK": 0.5, "HSE06": 0.47}}], "other_atoms_within_4_Å": {"columns": "the atom (and its neighbours), its distance from the defect in Å, its initial-state shift in r²SCAN, and the change in that from the perfect film, in eV", "rows": ["O 107 (In2Ga) 1.79 0.00 0.50", "Ga 41 (5 O) 2.35 0.15 0.17", "Ga 47 (4 O) 2.38 0.04 0.14", "O 161 (In2Ga) 2.74 -0.20 0.23", "O 90 (InGa2) 2.75 0.13 0.03", "O 148 (InGa2) 2.79 -0.20 0.00", "In 4 (5 O) 2.80 0.16 0.31", "In 33 (6 O) 2.91 -0.20 0.07", "Ga 68 (4 O) 3.00 0.00 0.10", "O 116 (Ga3) 3.27 0.18 0.03", "O 142 (In2Ga) 3.37 -0.18 0.18", "O 94 (InGa2) 3.46 0.21 0.23", "O 149 (InGa2) 3.56 -0.04 0.12", "O 106 (In2Ga) 3.61 -0.11 -0.04", "O 95 (InGa2) 3.72 0.22 0.11", "O 127 (In3Ga, was In3) 3.73 0.24 1.14", "Ga 59 (4 O) 3.76 -0.08 0.03", "O 152 (Ga3) 3.78 0.55 0.20", "O 77 (In2Ga2) 3.87 0.51 0.01", "In 30 (5 O) 3.95 0.49 0.13", "O 104 (Ga3) 3.95 -0.21 0.15", "O 153 (InGa2) 3.99 0.11 0.01"]}, "initial-state_shifts_in_r²SCAN_of_the_cell's_107_O_other_than_a_hydroxyl's": {"mean_change_from_the_perfect_film_of_the_15_within_4_Å_eV": 0.19, "greatest_eV": {"here": 1.08, "at_the_same_sites_in_the_perfect_film": 1.08}, "number_over_+0.8_eV": {"here": 3, "at_the_same_sites_in_the_perfect_film": 2}}, "rough_addition_to_the_shifts_beside_the_defect_if_it_were_alone,_with_no_background_or_free_carriers,_as_a_point_charge_in_the_film's_calculated_static_permittivity_eV": 0.2, "mean_seconds_for_one_hole_on_16_vCPUs,_with_the_last_two_starting_from_r²SCAN's_orbitals": {"the start in PBEsol": 330, "r²SCAN": 520, "LAK": 712, "HSE06": 3049}, "run_times": ["r²SCAN ground state, with core levels and field gradients, in VASP, 2 runs (180 to 181 atoms): 544 to 663 s each on 16 vCPUs (AMD EPYC).", "single points with a core hole in r²SCAN, then LAK, then HSE06, in VASP, 2 runs (181 atoms): 3,499 to 5,727 s each on 16 vCPUs (AMD EPYC, Intel Xeon).", "LAK ground state, with core levels and field gradients, in VASP (181 atoms): 1,261 s on 16 vCPUs (Intel Xeon).", "HSE06 ground state, with core levels and field gradients, in VASP (181 atoms): 2,292 s on 16 vCPUs (Intel Xeon)."]}